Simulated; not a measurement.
{"formula": "Sr2Pd4In5", "space_group": "Fmmm", "property": "relaxed structure and formation energy", "method": {"name": "r²SCAN", "program": "dft", "known_error": "On alloys and other crystals with few anions or none in our tests, it missed measured formation enthalpies by 0.05 eV per atom and volumes by 1.5% on average. Its competing phases and elements may have used any of our builds. Put on one zero, their energies agreed within 0.13 meV per atom in nine of ten, but about one magnetic run in fifty ended in another state."}, "notes": ["A learned potential took the relaxation's first steps, and DFT finished it. No distortion of lower symmetry was looked for, except any that an order of spins or orbitals brings, so the crystal may be unstable against one.", "The hull is built from a list of measured and predicted phases of these elements, in the same method. Most of those were relaxed by a learned potential and then loosely by DFT, which in a few left the potential's cell as it was.", "In our tests the cohesive energies of 22 transition metals missed by 0.4 eV per atom on average, and a compound carries its elements' errors in proportion.", "The states at the Fermi level are averaged over about 0.1 eV.", "A label such as In1 counts that element's sites, in the structure's order.", "The formation energy is relative to fcc Sr (ferromagnetic in r²SCAN, unlike the real metal; the moments lower that metal by about 8 meV per Sr atom), fcc Pd (ferromagnetic in r²SCAN, unlike the real metal; the moments lower that metal by about 10 meV per Pd atom) and tetragonal In."], "values": {"formation_energy_eV_per_atom": -0.583, "energy_above_hull_meV_per_atom": 100, "cohesive_energy_eV_per_atom": 3.49, "band_gap_eV": 0.0, "states_at_fermi_level_per_eV_per_atom": 0.52, "unenhanced_sommerfeld_coefficient_mJ_per_K2_per_mol_of_atoms": 1.23, "density_g_per_cm3": 7.51, "volume_Å3_per_atom": 23.61, "magnetic_order": "none", "dimensions_of_bonding": 3, "is_polar": false, "nearest_neighbours_Å": {"Pd–In": 2.69, "Sr–Pd": 3.4}, "neighbours": {"Sr": "8 Pd (4 at 3.40, 2 at 3.58 and 2 at 4.20 Å) and 10 In (4 at 3.53, 4 at 3.77 and 2 at 3.79 Å)", "Pd": "5 In (1 at 2.69, 2 at 2.70 and 2 at 2.83 Å), 1 Pd at 3.14 Å and 4 Sr (2 at 3.40, 1 at 3.58 and 1 at 4.20 Å) [2 more Pd at 3.62 Å]", "In1": "4 Pd at 2.69 Å, 4 In at 2.98 Å and 4 Sr at 3.79 Å [icosahedron]", "In2": "4 Pd at 2.83 Å, 4 In (2 at 2.98 and 2 at 3.01 Å) and 4 Sr at 3.77 Å", "In3": "4 Pd at 2.70 Å, 2 In at 3.01 Å and 4 Sr at 3.53 Å"}, "lowest_mixture_of_other_formulas": [{"formula": "SrPdIn2", "space_group": "Cmcm", "share_of_atoms": 0.485, "formation_energy_eV_per_atom": -0.697, "structure_is_from": "the Materials Project"}, {"formula": "SrPd3In2", "space_group": "P6mm", "share_of_atoms": 0.364, "formation_energy_eV_per_atom": -0.719, "structure_is_from": "our own calculations"}, {"formula": "Pd2In3", "space_group": "P-3m1", "share_of_atoms": 0.151, "formation_energy_eV_per_atom": -0.556, "structure_is_from": "the Materials Project"}], "energy_above_that_mixture_meV_per_atom": 100}, "structure": {"cell": {"a": 6.018, "b": 10.297, "c": 16.767}, "sites": [["Sr", "8i", 0, 0, 0.3626], ["Pd", "16m", 0, 0.1527, 0.1301], ["In", "4a", 0, 0, 0], ["In", "8e", 0.25, 0.25, 0], ["In", "8f", 0.25, 0.25, 0.25]], "relaxed_in": "r²SCAN", "before_relaxation": {"source": "a calculated one from the Alexandria database", "space_group": "Fmmm", "cell": {"a": 6.075, "b": 10.25, "c": 17.092}, "sites": [["Sr", "8i", 0, 0, 0.3629], ["Pd", "16m", 0, 0.1545, 0.1295], ["In", "4a", 0, 0, 0], ["In", "8e", 0.25, 0.25, 0], ["In", "8f", 0.25, 0.25, 0.25]]}}, "notes_on_the_results": {"notes": ["Another structure of this formula, one built by analogy in space group P2_1/m, lies 82 meV per atom below the crystal. That structure has a formation energy of −0.665 eV per atom and 21.8 Å³ per atom, and is listed with 22 atoms in its primitive cell. On its own mesh of k-points, that structure's gap is zero in r²SCAN.", "No lower state came from starting with parallel or opposed spins."]}, "run_times": {"relaxation_and_ground_state": ["The learned potential PET-MAD, first guess at the structure, which DFT may not use (11 atoms): 18 s on 4 vCPUs (AMD EPYC).", "r²SCAN single point, 8 runs (11 atoms): from 22 s (48 k-points, spin-polarised) to 54 s (135 k-points, spin-polarised, light settings) on 4 vCPUs (Intel Xeon), summing to 4.8 min.", "r²SCAN single point, 4 runs: from 7 s (11 atoms, 375 k-points) to 23 s (22 atoms, 72 k-points, spin-polarised, light settings) on 16 vCPUs, summing to 63 s.", "r²SCAN relaxation (11 atoms, 135 k-points, 7 steps): 8 s on 16 vCPUs (AMD EPYC).", "r²SCAN single point with band energies (11 atoms, 192 k-points, bands at 147 k-points): 12 s on 16 vCPUs (AMD EPYC).", "Together these used 42 vCPU-minutes."]}}